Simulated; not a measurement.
{"formula": "Cs2Sc2TeSe3", "space_group": "P3m1", "property": "relaxed structure and formation energy", "method": {"name": "r²SCAN+rVV10", "program": "dft"}, "notes": ["A learned potential took the relaxation's first steps, and DFT finished it. No distortion of lower symmetry was looked for, except any that an order of spins or orbitals brings, so the crystal may be unstable against one.", "The values with spin–orbit coupling rest on a further run, with no atom moved. All the others leave it out.", "The hull is built from a list of measured and predicted phases of these elements, in the same method. Most of those were relaxed by a learned potential and then loosely by DFT, which in a few left the potential's cell as it was.", "In our tests the cohesive energies of 22 transition metals missed by 0.4 eV per atom on average, and a compound carries its elements' errors in proportion.", "A label such as Cs1 counts that element's sites, in the structure's order.", "Our list of phases has no other structure of this formula, so none was compared.", "Without spin–orbit coupling, a narrow gap in r²SCAN+rVV10 of a compound of Sb, Te, Hg or Tl can be too wide as well as too narrow.", "With spin–orbit coupling a gap in r²SCAN+rVV10 is usually too narrow, so it needn't be nearer the real one than the gap without."], "structure": {"cell": {"a": 4.083, "c": 16.743}, "sites": [["Cs", "1a", 0, 0, 0], ["Cs", "1b", "1/3", "2/3", 0.4861], ["Sc", "1c", "2/3", "1/3", 0.2433], ["Sc", "1c", "2/3", "1/3", 0.7586], ["Te", "1a", 0, 0, 0.6562], ["Se", "1a", 0, 0, 0.3295], ["Se", "1b", "1/3", "2/3", 0.1574], ["Se", "1b", "1/3", "2/3", 0.8431]], "relaxed_in": "r²SCAN+rVV10", "before_relaxation": {"source": "a calculated one from the Open Quantum Materials Database", "space_group": "P3m1", "cell": {"a": 4.106, "c": 16.725}, "sites": [["Cs", "1a", 0, 0, 0], ["Cs", "1b", "1/3", "2/3", 0.4856], ["Sc", "1c", "2/3", "1/3", 0.2431], ["Sc", "1c", "2/3", "1/3", 0.758], ["Te", "1a", 0, 0, 0.6553], ["Se", "1a", 0, 0, 0.3291], ["Se", "1b", "1/3", "2/3", 0.1569], ["Se", "1b", "1/3", "2/3", 0.8426]]}}, "values": {"formation_energy_eV_per_atom": -1.76, "energy_above_hull_meV_per_atom": 12, "cohesive_energy_eV_per_atom": 4.33, "band_gap_eV": 0.89, "gap_is_direct": false, "least_direct_gap_eV": 1.51, "density_g_per_cm3": 4.95, "volume_Å3_per_atom": 30.22, "magnetic_order": "none", "formation_energy_with_spin_orbit_eV_per_atom": -1.757, "band_gap_with_spin_orbit_eV": 0.64, "least_direct_gap_with_spin_orbit_eV": 1.26, "dimensions_of_bonding": 3, "is_polar": true, "nearest_neighbours_Å": {"Sc–Se": 2.75, "Sc–Te": 2.91, "Cs–Se": 3.53}, "neighbours": {"Cs1": "6 Se (3 at 3.53 and 3 at 3.54 Å) [distorted CsSe₆ trigonal prism]", "Cs2": "3 Se at 3.53 Å and 3 Te at 3.70 Å [distorted CsSe₃Te₃ trigonal prism]", "Sc1": "6 Se at 2.76 Å [ScSe₆ octahedron, angles 85 to 95°]", "Sc2": "3 Se at 2.75 Å and 3 Te at 2.91 Å [ScSe₃Te₃ octahedron, angles 87 to 96°]", "Te": "3 Sc at 2.91 Å and 3 Cs at 3.70 Å", "Se1, Se2 and Se3": "3 Sc at 2.75 to 2.76 Å and 3 Cs at 3.53 to 3.54 Å"}, "lowest_mixture_of_other_formulas": [{"formula": "CsScSe2", "space_group": "P6_3/mmc", "share_of_atoms": 0.75, "formation_energy_eV_per_atom": -1.867, "structure_is_from": "Alexandria"}, {"formula": "CsScTe2", "space_group": "P6_3/mmc", "share_of_atoms": 0.25, "formation_energy_eV_per_atom": -1.485, "structure_is_from": "Alexandria"}], "energy_above_that_mixture_meV_per_atom": 12}, "notes_on_the_results": {"notes": ["Through its 6 Se, Sc1 shares edges with 6 Sc. Through its 3 Te and 3 Se, Sc2 shares edges with 6 Sc. That count leaves out Cs.", "The formation energy is relative to bcc Cs, hcp Sc (ferromagnetic in r²SCAN+rVV10, unlike the real metal; the moments lower that metal by about 40 meV per Sc atom), trigonal Te and trigonal Se.", "No moments survive from a start with parallel spins.", "The band gap is indirect, from Γ to M. The least direct gap lies at Γ."], "on_the_method": {"known_error": "On compounds with a large volume per atom in our tests, it missed measured formation enthalpies by 0.06 eV per atom and volumes by 1.7% on average. Its competing phases and elements may have used any of our builds. Put on one zero, their energies agreed within 0.13 meV per atom in nine of ten, but about one magnetic run in fifty ended in another state."}}, "run_times": {"relaxation_and_ground_state": ["The learned potential PET-MAD, first guess at the structure, which DFT may not use (8 atoms): 15 s on 4 vCPUs (Intel Xeon).", "r²SCAN+rVV10 single point, 4 runs (8 atoms): from 11 s (72 k-points) to 28 s (288 k-points) on 4 vCPUs (Intel Xeon), summing to 70 s.", "r²SCAN+rVV10 relaxation (8 atoms, 98 k-points, 5 steps): 21 s on 4 vCPUs (Intel Xeon).", "r²SCAN+rVV10 single point with band energies (8 atoms, 144 k-points, bands at 96 k-points): 16 s on 16 vCPUs (Intel Xeon).", "r²SCAN+rVV10 single point with band energies, 2 runs (8 atoms, 144 k-points): 15 s (bands at 27 k-points) and 15 s (bands at 15 k-points) on 4 vCPUs (Intel Xeon).", "r²SCAN+rVV10+SOC single point with band energies, 2 runs (8 atoms, 72 k-points): 8 s (bands at 10 k-points) and 9 s (with a search for the band edges over many further k-points) on 16 vCPUs (Intel Xeon).", "Together these used 18 vCPU-minutes."]}}